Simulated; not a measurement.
{"material": "amorphous GeO₂ on InAs", "family": "amorphous insulators on silicon, germanium and other cubic channels", "design": {"channel": "InAs", "host": "Ge", "guest": null, "share": 0.4, "nitrogen": 0}, "what": "band alignment of amorphous GeO₂ and InAs(001), as the mean of 10 stacks", "method": "A stack is periodic, with two abrupt interfaces on InAs(001), and has no native oxide, interlayer, hydrogen or fixed charge. Both of the channel's faces end in In. The insulator has just enough extra anions to take the electrons of the faces' cut bonds. The insulator was melted and quenched between the faces by the learned potential PET-MAD, with every mass set to 25 u, under restraints that keep the channel whole, its back bonds free of anions, the anions apart and the film unpolarised. Then r²SCAN relaxed it for up to about eight steps at one k-point, with the channel's inner planes held, and lined up the two sides by the potentials at their atoms. The insulator's edges are medians over 6 cells of the glass alone, which PET-MAD quenched and r²SCAN relaxed. They are from PBE0 with 1/ε∞ of exact exchange, in one snapshot of PET-MAD's zero-point and 300 K vibrations. The channel's edges are HSE06's at r²SCAN's lattice, with the valence edge raised as spin–orbit coupling raises r²SCAN's. The code is our DFT code, but for the channel's lattice and spin–orbit shift and the glass's ε∞, which are VASP's. The optical permittivity is from r²SCAN in VASP.", "check_against_measurements": {"summary": "This method failed its check, against internal photoemission from one group on 12 channels and photoemission from seven groups on silicon. Between channels, a change in the insulator's conduction edge over the channel's valence edge was 0.68 eV off (root mean square), where 0.5 was allowed and predicting no change gives 0.70. A change of insulator was 0.69 eV off for electrons, against 0.64, and 0.87 for holes, against 0.92. Without silica, both were about twice as far off as predicting no change. Against internal photoemission, the conduction edges of insulators other than silica lay 0.5 eV too low on silicon, on average, and 0.5 eV too high on germanium. Barriers for holes were 0.7 eV too high on average, and Al₂O₃'s and HfO₂'s on silicon 0.9 to 2.3 eV too high. Nine of the alloy channels weren't compared, SiGe among them. The channel's gap, which the barrier for electrons subtracts, is unchecked, as are the density, the permittivity and the bonds.", "properties": {}}, "caveats": ["The potential feels no long-range field, and it sets where the ions near the interface end up, and so the interface's dipole. Melting eight pairs again in r²SCAN moved their mean barriers by up to 0.7 eV, and the standard errors leave that out.", "A stack has a gap if r²SCAN gives it over 0.3 eV at its one k-point. The others are averaged in, and the mean is unsound if they are the majority.", "By our own rule, a cell is partly crystallised if its cations' strongest Bragg peak is over half a perfect crystal's. Glassy ones have 0.15 to 0.4 of it, and some lie between.", "The hybrid's gaps of these glasses can miss those of real films by about 2 eV either way. Silica's is 9.9 eV against a measured 8.9 (Afanas'ev and Stesmans, 2000)."], "percent_of_stacks_with_a_gap": 90.0, "channel_gap_ev": 0.236, "values": {"electron_barrier_ev": 2.138, "hole_barrier_ev": 4.271, "insulator_gap_ev": 6.645, "density_g_cm3": 3.559, "optical_permittivity": 2.553}, "standard_errors_of_sampling": {"electron_barrier_ev": 0.173, "hole_barrier_ev": 0.199, "insulator_gap_ev": 0.203, "density_g_cm3": 0.016, "optical_permittivity": 0.013}, "standard_deviation_between_stacks_ev": 0.48, "with_the_glass_edges_from": {"r2scan": {"electron_barrier_ev": 1.069, "hole_barrier_ev": 2.172}, "hse06": {"electron_barrier_ev": 1.431, "hole_barrier_ev": 3.015}, "dielectric_dependent_pbe0_at_rest": {"electron_barrier_ev": 2.318, "hole_barrier_ev": 4.381}}, "partly_crystallised_but_counted_with_the_rest": {"stacks": "0 of 10", "cells_of_the_glass": "0 of 6"}, "definitions": "The barrier for holes is the channel's valence edge less the insulator's, and that for electrons is the insulator's conduction edge less the channel's. By our own rule, the glass's valence edge passes over one filled level for every 20 anions, which in oxides usually puts it 0.2 to 0.7 eV under the highest, and with nitrogen can put it further. Its conduction edge passes over up to as many empty levels that are spread over fewer than ten atoms.", "run_times": ["r²SCAN and HSE06 on the channel's crystal in our DFT code (8 atoms): 52 s on 16 vCPUs (AMD EPYC).", "melt, quench and vibrations of the glass with PET-MAD, 6 runs (114 atoms): 2,234 to 2,953 s each on 4 vCPUs (AMD EPYC).", "r²SCAN relaxation of the glass in our DFT code, 6 runs (114 atoms): 148 to 634 s each on 16 vCPUs (AMD EPYC, Intel Xeon).", "levels of the glass in our DFT code, once with HSE06 and twice with dielectric-dependent PBE0, 6 runs (114 atoms): 408 to 4,064 s each on 16 vCPUs (AMD EPYC, Intel Xeon).", "melt and quench of the insulator on the channel with PET-MAD, 10 runs (271 atoms): 873 to 1,873 s each on 16 vCPUs (AMD EPYC, Intel Xeon).", "r²SCAN relaxation of the stack in our DFT code, 10 runs (271 atoms): 337 to 952 s each on 16 vCPUs (AMD EPYC, Intel Xeon)."]}